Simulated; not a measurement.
{"formula": "Zr3Rh2AuZn3", "space_group": "P-62m", "property": "relaxed structure and formation energy", "method": {"name": "r²SCAN", "program": "dft", "known_error": "On alloys and other crystals with few anions or none in our tests, it missed measured formation enthalpies by 0.05 eV per atom and volumes by 1.5% on average. Its competing phases and elements may have used any of our builds. Put on one zero, their energies agreed within 0.13 meV per atom in nine of ten, but about one magnetic run in fifty ended in another state."}, "notes": ["A learned potential took the relaxation's first steps, and DFT finished it. No distortion of lower symmetry was looked for, except any that an order of spins or orbitals brings, so the crystal may be unstable against one.", "The values with spin–orbit coupling rest on a further run, with no atom moved. All the others leave it out.", "The hull is built from a list of measured and predicted phases of these elements, in the same method. Most of those were relaxed by a learned potential and then loosely by DFT, which in a few left the potential's cell as it was.", "In our tests the cohesive energies of 22 transition metals missed by 0.4 eV per atom on average, and a compound carries its elements' errors in proportion.", "The states at the Fermi level are averaged over about 0.1 eV.", "The formation energy is relative to ω-Zr (lower in r²SCAN than its usual form), fcc Rh, fcc Au and hcp Zn.", "Our list of phases has no other structure of this formula, so none was compared."], "values": {"formation_energy_eV_per_atom": -0.654, "energy_above_hull_meV_per_atom": 15, "cohesive_energy_eV_per_atom": 4.63, "band_gap_eV": 0.0, "states_at_fermi_level_per_eV_per_atom": 0.64, "unenhanced_sommerfeld_coefficient_mJ_per_K2_per_mol_of_atoms": 1.5, "density_g_per_cm3": 9.37, "volume_Å3_per_atom": 17.18, "magnetic_order": "none", "formation_energy_with_spin_orbit_eV_per_atom": -0.663, "band_gap_with_spin_orbit_eV": 0.0, "states_at_fermi_level_with_spin_orbit_per_eV_per_atom": 0.62, "dimensions_of_bonding": 3, "is_polar": false, "nearest_neighbours_Å": {"Au–Zn": 2.61, "Rh–Zn": 2.67, "Zr–Rh": 2.78}, "neighbours": {"Zr": "4 Rh at 2.78 Å, 6 Zn (2 at 2.88 and 4 at 3.10 Å), 1 Au at 2.95 Å and 2 Zr at 3.38 Å", "Rh": "3 Zn at 2.67 Å and 6 Zr at 2.78 Å", "Au": "6 Zn at 2.61 Å and 3 Zr at 2.95 Å", "Zn": "2 Au at 2.61 Å, 2 Rh at 2.67 Å and 6 Zr (2 at 2.88 and 4 at 3.10 Å)"}, "shortest_distances_of_other_pairs_Å": {"Rh–Rh": 3.38, "Au–Au": 3.38, "Zn–Zn": 3.38}, "lowest_mixture_of_other_formulas": [{"formula": "ZrRhZn", "space_group": "Cmcm", "share_of_atoms": 0.667, "formation_energy_eV_per_atom": -0.735, "structure_is_from": "Alexandria"}, {"formula": "ZrAuZn", "space_group": "P6_3/mmc", "share_of_atoms": 0.333, "formation_energy_eV_per_atom": -0.536, "structure_is_from": "Alexandria"}], "energy_above_that_mixture_meV_per_atom": 15}, "structure": {"cell": {"a": 7.272, "c": 3.376}, "sites": [["Zr", "3f", 0.4054, 0, 0], ["Rh", "2d", "1/3", "2/3", 0.5], ["Au", "1a", 0, 0, 0], ["Zn", "3g", 0.7258, 0, 0.5]], "relaxed_in": "r²SCAN", "before_relaxation": {"source": "a calculated one from the Open Quantum Materials Database", "space_group": "P-62m", "cell": {"a": 7.358, "c": 3.365}, "sites": [["Zr", "3f", 0.4025, 0, 0], ["Rh", "2d", "1/3", "2/3", 0.5], ["Au", "1a", 0, 0, 0], ["Zn", "3g", 0.723, 0, 0.5]]}}, "notes_on_the_results": {"notes": ["No lower state came from starting with parallel or opposed spins."]}, "run_times": {"relaxation_and_ground_state": ["The learned potential PET-MAD, first guess at the structure, which DFT may not use (9 atoms): 9 s on 4 vCPUs (AMD EPYC).", "r²SCAN single point, 11 runs: from 10 s (9 atoms, 396 k-points, light settings) to 37 s (18 atoms, 150 k-points, spin-polarised, light settings) on 4 vCPUs (AMD EPYC), summing to 3.1 min.", "r²SCAN single point, 3 runs (18 atoms, spin-polarised, light settings): from 27 s (198 k-points) to 29 s (216 k-points) on 16 vCPUs (AMD EPYC), summing to 84 s.", "r²SCAN relaxation (9 atoms, 275 k-points, 4 steps): 19 s on 4 vCPUs (AMD EPYC).", "r²SCAN single point with band energies (9 atoms, 432 k-points, bands at 140 k-points): 12 s on 16 vCPUs (AMD EPYC).", "r²SCAN single point with density of states (9 atoms, 144 k-points, 1,152-point k-mesh for the density of states): 23 s on 4 vCPUs (AMD EPYC).", "r²SCAN+SOC single point with density of states (9 atoms, 144 k-points, 1,152-point k-mesh for the density of states): 20 s on 16 vCPUs (AMD EPYC).", "Together these used 47 vCPU-minutes."]}}